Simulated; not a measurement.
{"formula": "Au8ZnSn2", "space_group": "C2/m", "property": "optical response and colour of a metal", "method": {"name": "r²SCAN", "program": "dft", "known_error": "In our tests on 21 metals, its reflectance near 633 nm missed the measured one by 4 percentage points in the median, but by 19 to 28 in copper, TiN and AuAl₂, and in an earlier test by 38 in VN."}, "notes": ["The spectrum is that of independent particles, without local fields or spin–orbit coupling. The free electrons' damping isn't calculated, but taken as 0.1 eV. The transitions between bands are smeared by 0.1 eV, and their lifetimes, which would smooth peaks and dips, are left out.", "A reflectance is a flat surface's at normal incidence, and the colour is that of its mirror reflection in daylight. They and ε are means over polarisations. The film is free-standing and has that mean ε, and the sunlight is AM1.5G. The sphere is far smaller than the wavelength, and a value for a range is a mean over photon energy.", "r²SCAN puts the filled d bands of Au too high, so any transitions from them begin too low, in a true metal by some tenths of an eV.", "The lowest plasmon is taken as the first energy at which ε₁ rises through zero with an ε₂ under 2, or under 5 if that zero is sharp."], "values": {"unscreened_plasma_energy_of_free_electrons_eV": 5.67, "least_unscreened_plasma_energy_over_polarisations_eV": 4.86, "polarisation_of_plasmon_and_onset": "in the direction in which the crystal conducts best", "lowest_plasmon_eV": null, "interband_onset_eV": null, "reflectance_percent": {"450 nm": 65, "550 nm": 73, "633 nm": 77, "650 nm": 78}, "permittivity_at_633_nm": {"ε1": -20, "ε2": 15}, "interband_ε2": {"0.5 eV": 132, "0.75 eV": 78, "1 eV": 58, "1.25 eV": 39, "1.5 eV": 27, "2 eV": 14, "3 eV": 8.0, "5 eV": 4.8}, "plasmonic_quality_−ε1/ε2_at_633_nm": 1.3, "colour_CIELAB": {"L*": 89, "a*": 0, "b*": 7, "C*": 7}, "sunlight_absorbed_by_an_opaque_piece_percent": 24, "daylight_through_a_10_nm_film_percent": 28, "width_of_hyperbolic_range_eV": 0.0, "absorption_of_a_small_sphere_in_water_um2_per_um3": {"400 to 700 nm": 19, "700 to 1350 nm": 2.5}, "mean_interband_ε2_from_800_to_2500_nm": 61}, "structure": {"cell": {"a": 14.263, "b": 4.303, "c": 8.086, "beta": 121.31}, "sites": [["Au", "4i", 0.1232, 0, 0.3829], ["Au", "4i", 0.177, 0, 0.9727], ["Au", "4i", 0.3036, 0, 0.7678], ["Au", "4i", 0.4732, 0, 0.1821], ["Zn", "2a", 0, 0, 0], ["Sn", "4i", 0.3595, 0, 0.3814]], "relaxed_in": "r²SCAN", "starting_structure": "a calculated one from the Alexandria database"}, "ground_state": {"method": "r²SCAN", "program": "dft", "energy_above_hull_meV_per_atom": 41, "magnetic_order": "none"}, "notes_on_the_results": {"notes": ["The free electrons' plasma energy is 5.67 eV (6.3 along b, 5.7 at 4° from c and 4.9 nearly perpendicular to the bc plane). The plasmon is given for light polarised in the direction in which the crystal conducts best. That polarisation's ε₁ first rises through zero at 11.25 eV, but with an ε₂ of 2.1 that is too damped to count as a plasmon. With such a loss a zero counts only if its width is under a fifth of its energy, and this one's width is more than that energy. That polarisation has no plasmon up to 22 eV.", "For light polarised in the direction in which the crystal conducts best, the ε₂ of the transitions between bands is already over 1 at 0.3 eV, the lowest energy that is looked at, so no onset is given.", "At 633 nm, depending on the polarisation, the reflectance runs from 73 to 81%, a contrast of 8 points.", "The absorption of a small sphere of it in water has no strong, clear peak between 0.5 and 5 eV, but rises to 97 μm² per μm³ by 5 eV. The sphere's plasmon needs ε₁ near −3.5 and a small ε₂."]}, "run_times": {"this_property": ["r²SCAN single point with independent-particle optics (11 atoms, 300 k-points, 150-point k-mesh for the optics, 160 bands, k·p interpolation between the k-points): 62 s on 16 vCPUs (AMD EPYC)."]}}